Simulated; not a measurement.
{"formula": "MgHf3Pd12", "space_group": "P4/mmm", "property": "plasma frequency and Fermi velocity", "method": {"name": "r²SCAN", "program": "The DFT code and BoltzTraP2 26.3.1", "known_error": "In our tests on 28 metals, its plasma frequencies missed the measured ones by 13% in the median and were mostly too high, most of all in the magnets Fe and FeSn, at 1.7 and 2.6 times the measured."}, "notes": ["BoltzTraP2 interpolated the bands from 546 irreducible k-points. The sums over the Fermi surface are at 300 K, without spin–orbit coupling. The plasma frequency is Drude's, unscreened. All electrons are taken to have one mean free path λ, which isn't calculated. Correlations that make electrons heavier are left out."], "values": {"plasma_frequency_eV": 3.46, "rms_fermi_velocity_1e5_m_per_s": 5.04, "resistivity_times_mean_free_path_1e-16_ohm_m2": 23.5, "lowest_plasma_frequency_eV": 2.65, "highest_plasma_frequency_eV": 3.79, "resistivity_times_mean_free_path_along_best_axis_1e-16_ohm_m2": 19.4, "resistivity_times_mean_free_path_along_worst_axis_1e-16_ohm_m2": 41.1}, "structure": {"cell": {"a": 3.973, "c": 15.878}, "sites": [["Mg", "1a", 0, 0, 0], ["Hf", "1b", 0, 0, 0.5], ["Hf", "2g", 0, 0, 0.2444], ["Pd", "1c", 0.5, 0.5, 0], ["Pd", "1d", 0.5, 0.5, 0.5], ["Pd", "2h", 0.5, 0.5, 0.2512], ["Pd", "4i", 0, 0.5, 0.1261], ["Pd", "4i", 0, 0.5, 0.3754]], "relaxed_in": "r²SCAN", "starting_structure": "a calculated one from the Alexandria database"}, "ground_state": {"method": "r²SCAN", "program": "dft", "energy_above_hull_meV_per_atom": 0, "magnetic_order": "none"}, "notes_on_the_results": {"notes": ["The plasma frequency is 3.79 eV in the ab plane and 2.65 along c, with a root mean square of 3.46. On their own k-mesh, these sums have 0.28 states per eV and atom at the Fermi level.", "The resistivity times λ is 19.4 × 10⁻¹⁶ Ω m² in the ab plane and 41.1 along c, with a harmonic mean of 23.5."]}, "run_times": {"this_property": ["r²SCAN single point with band energies, 7 runs (16 atoms, 196 k-points): from 11 s (bands at 44 k-points) to 84 s (bands at 546 k-points) on 16 vCPUs (Intel Xeon), summing to 4.7 min.", "BoltzTraP2, band interpolation and Boltzmann transport, 4 runs (16 atoms, 9 bands): from 6 s (44 irreducible k-points) to 8 s (546 irreducible k-points) on 4 vCPUs, summing to 27 s.", "Together these used 78 vCPU-minutes."]}}